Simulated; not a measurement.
{"formula": "BaZr4Se8", "space_group": "R-3m", "property": "band gap", "method": {"name": "HSE06, without phonons or spin–orbit coupling", "program": "dft", "known_error": "In our tests HSE06 closed several narrow gaps, of up to 0.3 eV, and an optical one of 0.75 eV. A zero can also be false where the real crystal has a lower symmetry."}, "notes": ["The calculation keeps the crystal's symmetry, so it could miss a gap that needs orbitals or charges to order, or atoms to pair."], "values": {"band_gap_eV": 0.0}, "structure": {"cell": {"a": 7.554, "c": 23.399}, "sites": [["Ba", "3a", 0, 0, 0], ["Zr", "3b", 0, 0, 0.5], ["Zr", "9d", 0.5, 0, 0.5], ["Se", "6c", 0, 0, 0.2346], ["Se", "18h", 0.1641, 0.8359, 0.5688]], "relaxed_in": "r²SCAN+rVV10", "starting_structure": "a calculated one from the Alexandria database"}, "ground_state": {"method": "r²SCAN+rVV10", "program": "dft", "energy_above_hull_meV_per_atom": 20, "band_gap_eV": 0.0, "magnetic_order": "none"}, "run_times": {"this_property": ["HSE06 single point with band energies (13 atoms, 50 k-points, bands at 5 k-points): 68 s on 16 vCPUs (AMD EPYC)."]}}